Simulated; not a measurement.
{"formula": "ScMnC2", "space_group": "P6_3/mmc", "property": "altermagnetism and spin splitting", "method": {"name": "r²SCAN", "program": "dft", "known_error": "Its classing of a given order agreed with a second analysis for all 137 antiferromagnets in our tests, so it is as sure as the calculated order and structure."}, "notes": ["The remaining notes are on the crystal's structure and ground state.", "A non-collinear magnetic order, of which none was calculated, may be lower.", "r²SCAN can give a metal moments that are too large, or that the real one lacks, and can choose the wrong order."], "caution": "The crystal's structure or ground state is in some doubt; see the notes after the results.", "values": {"is_altermagnet": false, "largest_spin_moment_within_a_sphere_μB": 2.51}, "structure": {"cell": {"a": 3.336, "c": 8.828}, "sites": [["Sc", "2a", 0, 0, 0], ["Mn", "2c", "1/3", "2/3", 0.25], ["C", "4f", "1/3", "2/3", 0.6658]], "relaxed_in": "r²SCAN", "starting_structure": "a calculated one from the Open Quantum Materials Database"}, "ground_state": {"method": "r²SCAN", "program": "dft", "energy_above_hull_meV_per_atom": 6, "magnetic_order": "antiferromagnetic"}, "notes_on_the_results": {"notes": ["In the calculated order, spins are opposed in 2/3 of the Mn–Mn pairs at 3.34 Å and in 2/3 at 4.82 Å. The real crystal's pattern can be another.", "It isn't an altermagnet, since a translation takes one spin's atoms to the other's, which makes the two spins' bands the same at every k-point. None of the orders that were searched is one.", "The remaining notes are on the crystal's structure and ground state.", "In its magnetic order, a distortion strains the crystal by up to 0.8% and shifts atoms by up to 0.02 Å, which is averaged out in the structure that is given."]}}